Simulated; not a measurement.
{"subject": "Diffusion of one Zr adatom on TiN(111), with a full layer of O in the places of the next N", "series": ["Adatoms on TiN(111), with a full layer of O in the places of the next N, in which the adatom changes"], "substrate": "The cell has Ti₄₈N₃₆O₂₄ and one adatom, in 10.35 × 10.35 Å at 120°, and is 24.7 Å high. The slab was cut from the bulk crystal, with 7 atomic layers, of which 4 are Ti. The lowest 3 are held at the bulk's places. A held layer of O covers its back. Its lattice constants are r²SCAN+rVV10's. The full, ordered layer is an idealised ending. The clean slab was relaxed in each semilocal method, also from one random shake, which found nothing lower by over 0.02 eV.", "method": {"r²SCAN+rVV10": "Plane-wave PAW in the DFT code, with a cutoff of 570 eV (the middle of a smooth one), 3 × 3 k-points centred on Γ, Gaussian smearing of 0.15 eV extrapolated to zero, and a dipole correction. Spin is collinear, with a free moment. Each site and saddle is converged to 0.03 eV/Å on DFT's own forces, and each saddle's DFT curvature along its path is negative or nearly zero, unless a doubt says otherwise. Forces had an SCF tolerance of 1e-6 eV an atom, which is looser than the default. Each energy had the default, and the program's search for lower electronic states.", "rev-vdW-DF2": "Converged in the same way in the same cell, with a cutoff of 510 eV. Its points began at r²SCAN+rVV10's, and it had no search of its own for other sites or paths.", "RPBE": "Converged in the same way in the same cell, with a cutoff of 510 eV. Its points began at r²SCAN+rVV10's, and it had no search of its own for other sites or paths.", "search": "The learned potential PET-MAD-S v1.6.0 and then PET-OMAD-S v1.0.0, corrected to this case's 14 r²SCAN+rVV10 points, proposed the structures. From 6 unlike places it found 2 sites and traced 2 paths between sites. Exchange with the surface's atoms isn't covered. Every energy here is DFT's, but which sites a saddle joins, and the stability of each point in other directions, rest on that corrected potential.", "left_out": "The energies have no zero-point or thermal part, and no spin–orbit coupling. The cell is neutral, and the surface has no defects but those named."}, "known_errors": ["Against 87 measured barriers on flat faces, mostly of metals, r²SCAN+rVV10's median error is 26% (0.08 eV), more often too high than too low, which misses our mark of 20%. Between cases that share an adatom or a substrate and differ by over 0.1 eV, it has the right order in 169 of 186 pairs, with a mean error of 47% of the mean difference. The measurements have errors too, and those of different laboratories sometimes differ severalfold. Only 9 of them aren't on metals (Ge(001), Si(001), TiO2(110), graphene), and there the median error is 31% (0.09 eV), or 26% in PBEsol.", "Against 26 measured adsorption energies of metal atoms, nearly all on metals, r²SCAN+rVV10's median error is 26% (0.53 eV; always guessing the measured median gives 15%), and it binds too strongly in 21. That misses our mark of 10%.", "A harder search from other starts, begun on another potential, was made for 19 random cases of this sort (4 slower ones, on the less symmetric faces above all, had not ended, and may do worse). It changed 1 of 18 barriers by over 0.03 eV (+0.12 eV), and 3 more had a value in only one of the searches. Rearranged structures are only met by chance, and it met one over 0.1 eV below the usual search's lowest in 4 of those cases. In one its lowest site was 0.1 eV (3%) lower.", "Thicker or wider slabs of this sort weren't tried with an adatom."], "meanings": "An adsorption energy is from the clean slab and the free atom, and is negative where the atom binds. A barrier for hopping is the highest saddle on the lowest route that was found from the adatom's lowest site to a copy of it, less that site's energy. A structure counts as rearranged, and not as a site, if an atom of the slab has left its place, or if the adatom lies over 2 Å below where it would touch the slab from above (by covalent radii).", "energies_eV": {"barrier for hopping, in the easiest direction": {"r²SCAN+rVV10": 1.156, "rev-vdW-DF2": 1.143, "RPBE": 1.108}, "adsorption energy": {"r²SCAN+rVV10": -6.079, "rev-vdW-DF2": -6.755, "RPBE": -5.816}}, "agreement_between_methods": ["The barrier for hopping spans 0.048 eV among these 3 methods, or 4% of their mean size.", "The adsorption energy spans 0.939 eV among these 3 methods, or 15% of their mean size.", "They agree on the sign of each energy that more than one of them gives."], "rates_per_second": {"about": "At 25, 100, 250 and 400 °C, for crossing one copy of that saddle from the site that its barrier counts from, by transition-state theory with no tunnelling or recrossing. Every method takes r²SCAN+rVV10's prefactors, which treat the adatom alone, on a held slab, as a quantum harmonic oscillator. The prefactors haven't been checked against measurements, and an error of 0.1 eV in a barrier changes a rate 49-fold at 25 °C and 5.6-fold at 400 °C.", "hopping, in the easiest direction": {"prefactor": "5.5e12, 5.5e12, 5.4e12, 5.4e12 (from vibrations of 6.9, 6.9 and 7.2 THz at the site, and 7.7 and 8.2 THz across the saddle)", "r²SCAN+rVV10": "1.6e-7, 1.3e-3, 4.0e1, 1.2e4", "rev-vdW-DF2": "2.6e-7, 2.0e-3, 5.3e1, 1.5e4", "RPBE": "1.0e-6, 5.9e-3, 1.2e2, 2.7e4", "fastest_over_slowest": "6.5, 4.4, 2.9, 2.3"}}, "routes_in_r²SCAN+rVV10": {"barrier for hopping, in the easiest direction": "Routes of this height span the whole plane. On the corrected potential one of them has 2 moves, of 1.7 and 1.7 Å, and advances by (0.0, -3.0) Å."}, "sites_and_saddles_in_r²SCAN+rVV10": {"lowest site": {"nearest_neighbours_A": "3 O at 2.00, 3 Ti at 2.87", "height_over_the_clean_slab's_outermost_atom_A": 1.21, "most_displaced_atom_of_the_slab": "O, by 0.23 Å", "adatom's_Bader_charge_e": 1.85, "adatom's_Hirshfeld_moment_muB": 0.63, "cell's_moment_muB": 0.57, "change_in_the_work_function_eV": -1.58, "atoms_around_the_adatom_A": "Zr 0.00 0.00 0.00; O 0.87 1.51 -0.97; O -1.75 0.00 -0.97; O 0.87 -1.51 -0.97; Ti -0.89 1.54 -2.25; Ti -0.89 -1.54 -2.26; Ti 1.78 0.00 -2.25; N 0.00 0.00 -3.39; O -1.72 2.98 -1.18; O -1.72 -2.98 -1.18; O 3.44 0.00 -1.18; Ti -3.42 0.00 -2.14; Ti 1.71 2.96 -2.14; Ti 1.71 -2.96 -2.14"}, "saddle of the hop": {"energy_over_the_lowest_site_eV": 1.156, "nearest_neighbours_A": "2 O at 1.97, 1 O at 2.21, 1 O at 2.46, 1 Ti at 2.50", "height_over_the_clean_slab's_outermost_atom_A": 1.19, "most_displaced_atom_of_the_slab": "O, by 0.62 Å", "adatom's_Bader_charge_e": 1.99, "adatom's_Hirshfeld_moment_muB": 0.39, "cell's_moment_muB": 0.35, "change_in_the_work_function_eV": -1.72, "adatom's_rough_share_of_the_motion_along_the_path": 0.52, "atoms_around_the_adatom_A": "Zr 0.00 0.00 0.00; O 1.53 -0.64 -1.06; O -1.32 1.00 -1.06; O -1.01 -1.75 -0.91; O 1.14 1.98 -0.89; Ti -0.32 -0.56 -2.41; Ti 2.31 0.99 -2.14; Ti -0.30 2.50 -2.14; N 0.55 0.96 -3.40; Ti 2.35 -2.08 -2.16; Ti -2.97 0.99 -2.16; O 1.43 -3.49 -1.16; O -3.74 -0.51 -1.16; N 0.58 -2.06 -3.40; N -2.08 -0.53 -3.40; Ti -0.30 -3.50 -2.09; Ti -2.88 -2.01 -2.09"}, "other site 1": {"energy_over_the_lowest_site_eV": 0.496, "nearest_neighbours_A": "3 O at 1.99, 1 Ti at 2.49", "height_over_the_clean_slab's_outermost_atom_A": 1.3, "most_displaced_atom_of_the_slab": "Ti, by 0.27 Å", "adatom's_Bader_charge_e": 1.94, "adatom's_Hirshfeld_moment_muB": 0.48, "cell's_moment_muB": 0.51, "change_in_the_work_function_eV": -1.82, "atoms_around_the_adatom_A": "Zr 0.00 0.00 0.00; O -0.84 -1.46 -1.07; O -0.84 1.46 -1.07; O 1.68 0.00 -1.07; Ti 0.00 0.00 -2.49; O 1.70 -2.95 -1.26; O 1.70 2.95 -1.26; O -3.41 0.00 -1.26; Ti 2.63 -1.51 -2.25; Ti 2.63 1.51 -2.25; Ti 0.00 -3.04 -2.25; Ti -2.63 1.52 -2.25; Ti -2.63 -1.52 -2.25; Ti 0.00 3.04 -2.25; N 0.87 -1.51 -3.50; N 0.87 1.52 -3.50; N -1.75 0.00 -3.50"}}, "clean_surface": {"work_function_eV": {"r²SCAN+rVV10": 5.64, "rev-vdW-DF2": 5.91, "RPBE": 5.61}, "top_layer's_d_band_centre_from_the_Fermi_level_eV": {"r²SCAN+rVV10": {"Ti": 0.68}}}, "free_atom": {"moment_muB": {"r²SCAN+rVV10": 4.0, "rev-vdW-DF2": 2.0, "RPBE": 2.0}, "note": "Each is that method's lowest state, while the real atom has 2 unpaired electrons (by ASE's table)."}, "run_times": ["r²SCAN+rVV10 relaxation of a clean slab (108 atoms): 578 s on 16 vCPUs (AMD EPYC).", "search for sites and paths on the learned potential PET-MAD-S v1.6.0 (109 atoms): 232 s on 8 vCPUs (AMD EPYC).", "r²SCAN+rVV10 single points that steer the search in the DFT code, 3 runs (109 atoms): 13 to 20 s each on one H100.", "search for sites and paths on the learned potential PET-OMAD-S v1.0.0, corrected to the DFT points so far, 3 runs (109 atoms): 85 to 208 s each on 8 vCPUs (AMD EPYC, Intel Xeon).", "r²SCAN+rVV10 points that settle a minimum, and its search for lower states, in the DFT code, 2 runs (109 atoms): 55 to 68 s each on one H100.", "r²SCAN+rVV10 points that settle a saddle, and its search for lower states, in the DFT code (109 atoms): 58 s on one H100.", "r²SCAN+rVV10 single point of a clean slab, with the search for lower states, in the DFT code (108 atoms): 621 s on 16 vCPUs (AMD EPYC).", "r²SCAN+rVV10 states of a free atom in the DFT code (1 atoms): 752 s on 8 vCPUs (AMD EPYC).", "r²SCAN+rVV10 single points for the adatom's vibrations in the DFT code, 2 runs (109 atoms): 44 to 59 s each on one H100.", "rev-vdW-DF2 relaxation of a clean slab, 2 runs (108 atoms): 31 to 286 s each on 16 vCPUs (AMD EPYC).", "rev-vdW-DF2 single point of a clean slab, with the search for lower states, in the DFT code (108 atoms): 261 s on 16 vCPUs (AMD EPYC).", "rev-vdW-DF2 states of a free atom in the DFT code (1 atoms): 83 s on 8 vCPUs (AMD EPYC).", "rev-vdW-DF2 points that settle a minimum, and its search for lower states, in the DFT code (109 atoms): 50 s on one H100.", "rev-vdW-DF2 points that settle a saddle, and its search for lower states, in the DFT code (109 atoms): 46 s on one H100.", "RPBE relaxation of a clean slab, 2 runs (108 atoms): 24 to 261 s each on 16 vCPUs (AMD EPYC).", "RPBE single point of a clean slab, with the search for lower states, in the DFT code (108 atoms): 226 s on 16 vCPUs (AMD EPYC).", "RPBE states of a free atom in the DFT code (1 atoms): 33 s on 8 vCPUs (AMD EPYC).", "RPBE points that settle a minimum, and its search for lower states, in the DFT code (109 atoms): 37 s on one H100.", "RPBE points that settle a saddle, and its search for lower states, in the DFT code (109 atoms): 62 s on one H100."]}